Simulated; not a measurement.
{"formula": "LiHfSbS4", "space_group": "Imma", "property": "relaxed structure and formation energy", "method": {"name": "r²SCAN", "program": "dft", "known_error": "On compounds other than oxides and halides in our tests, it missed measured formation enthalpies by 0.06 eV per atom and volumes by 1.6% on average. Its competing phases and elements may have used any of our builds. Put on one zero, their energies agreed within 0.13 meV per atom in nine of ten, but about one magnetic run in fifty ended in another state."}, "notes": ["A learned potential took the relaxation's first steps, and DFT finished it. No distortion of lower symmetry was looked for, except any that an order of spins or orbitals brings, so the crystal may be unstable against one.", "The values with spin–orbit coupling rest on a further run, with no atom moved. All the others leave it out.", "The hull is built from a list of measured and predicted phases of these elements, in the same method. Most of those were relaxed by a learned potential and then loosely by DFT, which in a few left the potential's cell as it was.", "In our tests the cohesive energies of 22 transition metals missed by 0.4 eV per atom on average, and a compound carries its elements' errors in proportion.", "A label such as S1 counts that element's sites, in the structure's order.", "The formation energy is relative to bcc Li, hcp Hf, rhombohedral Sb and orthorhombic S₈.", "Our list of phases has no other structure of this formula, so none was compared."], "caution": "Some of these results are doubtful; see the notes after them.", "structure": {"cell": {"a": 7.47, "b": 7.731, "c": 11.082}, "sites": [["Li", "4e", 0, 0.25, 0.6257], ["Hf", "4c", 0.25, 0.25, 0.25], ["Sb", "4a", 0, 0, 0], ["S", "8h", 0, 0.0215, 0.2447], ["S", "8i", 0.2468, 0.25, 0.4785]], "relaxed_in": "r²SCAN", "before_relaxation": {"source": "a calculated one from the Alexandria database", "space_group": "Imma", "cell": {"a": 7.483, "b": 7.782, "c": 11.131}, "sites": [["Li", "4e", 0, 0.25, 0.6266], ["Hf", "4c", 0.25, 0.25, 0.25], ["Sb", "4a", 0, 0, 0], ["S", "8h", 0, 0.0221, 0.2449], ["S", "8i", 0.2463, 0.25, 0.4783]]}}, "values": {"formation_energy_eV_per_atom": -1.227, "energy_above_hull_meV_per_atom": 13, "cohesive_energy_eV_per_atom": 4.41, "band_gap_eV": 0.84, "gap_is_direct": false, "least_direct_gap_eV": 0.89, "density_g_per_cm3": 4.52, "volume_Å3_per_atom": 22.86, "magnetic_order": "none", "formation_energy_with_spin_orbit_eV_per_atom": -1.221, "band_gap_with_spin_orbit_eV": 0.84, "least_direct_gap_with_spin_orbit_eV": 0.88, "dimensions_of_bonding": 3, "is_polar": false, "nearest_neighbours_Å": {"Li–S": 2.46, "Hf–S": 2.53, "Sb–S": 2.71}, "neighbours": {"Li": "4 S (2 at 2.46 and 2 at 2.54 Å) [LiS₄ tetrahedron, angles 97 to 112°]", "Hf": "6 S (2 at 2.53 and 4 at 2.57 Å) [HfS₆ octahedron, angles 87 to 93°]", "Sb": "6 S (4 at 2.71 and 2 at 2.72 Å) [SbS₆ octahedron, angles 82 to 98°]", "S1": "1 Li at 2.54 Å, 2 Hf at 2.57 Å and 1 Sb at 2.72 Å", "S2": "1 Li at 2.46 Å, 1 Hf at 2.53 Å and 2 Sb at 2.71 Å"}, "shortest_distances_of_other_pairs_Å": {"Hf–Hf": 3.74, "Hf–Sb": 3.86, "Sb–Sb": 3.87}, "lowest_mixture_of_other_formulas": [{"formula": "Li2HfS3", "space_group": "C2/m", "share_of_atoms": 0.429, "formation_energy_eV_per_atom": -1.739, "structure_is_from": "Alexandria"}, {"formula": "Sb2S3", "space_group": "Pnma", "share_of_atoms": 0.357, "formation_energy_eV_per_atom": -0.304, "structure_is_from": "the Materials Project"}, {"formula": "HfS2", "space_group": "P-3m1", "share_of_atoms": 0.214, "formation_energy_eV_per_atom": -1.804, "structure_is_from": "the Materials Project"}], "energy_above_that_mixture_meV_per_atom": 13}, "notes_on_the_results": {"notes": ["Through its 4 S, Li shares corners with 6 Hf and 6 Sb. Through its 6 S, Hf shares edges with 2 Hf and 4 Sb, and corners with 6 Li. Through its 6 S, Sb shares edges with 4 Hf and 2 Sb, and corners with 6 Li.", "No moments survive from a start with parallel spins.", "The band gap is indirect, from the zone-boundary point k = (0, 0, 1) to Γ. The least direct gap lies at the zone-boundary point k = (0, 0, 1). Here k is in the reciprocal axes of the conventional cell.", "Without spin–orbit coupling, a narrow gap in r²SCAN of a compound of Sb, Te, Hg or Tl can be too wide as well as too narrow."]}, "run_times": {"relaxation_and_ground_state": ["The learned potential PET-MAD, first guess at the structure, which DFT may not use (14 atoms): 21 s on 4 vCPUs (AMD EPYC).", "r²SCAN single point, 3 runs (14 atoms): from 13 s (3×3×3 k-mesh) to 21 s (5×5×5 k-mesh) on 4 vCPUs (Intel Xeon), summing to 55 s.", "r²SCAN relaxation (14 atoms, 3×3×3 k-mesh, 6 steps): 19 s on 4 vCPUs (Intel Xeon).", "r²SCAN single point with band energies (14 atoms, 3×3×3 k-mesh, bands at 55 k-points): 8 s on 16 vCPUs (Intel Xeon).", "r²SCAN single point with band energies (14 atoms, 3×3×3 k-mesh, bands at 24 k-points): 25 s on 4 vCPUs (Intel Xeon).", "r²SCAN+SOC single point with band energies (14 atoms, 3×3×3 k-mesh, bands at 10 k-points): 6 s on 16 vCPUs (AMD EPYC).", "Together these used 12 vCPU-minutes."]}}